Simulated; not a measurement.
{"formula": "Ra2OsH6", "space_group": "Fm-3m", "property": "spin–orbit splittings at the band edges", "method": {"name": "r²SCAN with spin–orbit coupling", "program": "dft", "known_error": "In our tests on 11 semiconductors with no atom heavier than tellurium, r²SCAN's split-off energies were typically 5% under the measured ones (in Carrier and Wei, arXiv:cond-mat/0403409), while its gaps are usually too narrow, and its spin splittings have had only one test against measurement (Sakano et al., arXiv:1205.3005)."}, "notes": ["The bands, and so the gap, were made self-consistent with spin–orbit coupling, with no atom moved.", "The crystal has an inversion, which with time reversal keeps every level twofold, so no band's spins are split.", "The remaining notes are on the crystal's structure and ground state.", "Nearly all the compounds of Ra from which the hull is built are copies of like elements' compounds, so a missing competing phase is likelier than usual.", "The gap in r²SCAN is typically 20 to 30% too narrow, by our tests."], "structure": {"cell": {"a": 8.281}, "sites": [["Ra", "8c", 0.25, 0.25, 0.25], ["Os", "4a", 0, 0, 0], ["H", "24e", 0.2095, 0, 0]], "relaxed_in": "r²SCAN", "starting_structure": "a guess, made by putting other elements into another crystal's structure, with its cell estimated from like compounds, by learned potentials and a fit to DFT's volumes"}, "values": {"r²SCAN_gap_without_the_coupling_eV": 2.11, "r²SCAN_gap_with_the_coupling_eV": 2.02, "valence_top_at": "Γ", "conduction_bottom_at": "W", "valence_split_off_energy_eV": 0.25, "valence_spin_splitting_meV": 0, "valence_spin_splitting_coefficient_α_eV_Å": 0, "conduction_spin_splitting_meV": 0, "conduction_spin_splitting_coefficient_α_eV_Å": 0}, "ground_state": {"method": "r²SCAN", "program": "dft", "energy_above_hull_meV_per_atom": 0, "magnetic_order": "none"}, "notes_on_the_results": {"notes": ["Without the coupling, the valence edge at Γ is a threefold level. With it, the edge there is twofold, counting spins, and a fourfold level lies 250 meV lower, which is the split-off energy. The coupling has the reverse of its sign in p orbitals, so papers often give this energy a minus sign.", "Without the coupling, the conduction edge isn't a threefold level that lies clear of the other bands, so it gets no split-off energy."]}, "run_times": {"this_property": ["r²SCAN+SOC single point with band energies (9 atoms, 4×4×4 k-mesh, with a search for the band edges over many further k-points): 19 s on 16 vCPUs (Intel Xeon)."]}}